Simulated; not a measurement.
{"formula": "BaMn(CO3)F2", "space_group": "P6_3/m", "property": "magnetic ground state among collinear orders", "method": {"name": "r²SCAN+U (U = 1.7 eV on Mn)", "program": "dft", "known_error": "On oxides and halides with a U in our tests, it told rightly whether a magnet has a net moment or is an antiferromagnet in 158 of 184, missed measured ordered moments by 0.3 μB on average, and gave an order to 10 of 11 that really have none. Its competing phases and elements may have used one too. Put on one zero, their energies agreed within 0.13 meV per atom in nine of ten, but about one magnetic run in fifty ended in another state."}, "notes": ["The moments are spins alone, and a site's is that within a sphere whose radius is about 0.4 of its atom's shortest bond.", "In our tests on oxides of divalent Mn or Ni, the gap in r²SCAN with a U was mostly too narrow, by up to 1.8 eV.", "The nearest spins form triangles, whose three spins can't all be opposed. So a non-collinear order, which this search leaves out, may be lower."], "caution": "Some of these results are doubtful; see the notes after them.", "values": {"magnetic_order": "antiferromagnetic", "kind_of_order_is_decided_in_this_method": true, "net_moment_μB_per_formula_unit": 0.0, "site_moments_μB": {"Mn": [4.15, -4.15], "F": [0.04, -0.04]}, "list_of_orders": [{"order": "the ground state's order (spins opposed in 2/3 of the Mn–Mn pairs at 4.92 Å and 1/3 at 5.69 Å)", "energy_meV_per_magnetic_atom": -7.8}, {"order": "spins opposed in 2/3 of the Mn–Mn pairs at 4.92 Å and half at 5.69 Å", "energy_meV_per_magnetic_atom": -7.8}, {"order": "spins opposed in 2/3 of the Mn–Mn pairs at 4.92 Å and 2/3 at 5.69 Å", "energy_meV_per_magnetic_atom": -7.8}, {"order": "parallel spins", "energy_meV_per_magnetic_atom": 0}]}, "structure": {"cell": {"a": 4.916, "c": 9.856}, "sites": [["Ba", "2b", 0, 0, 0], ["Mn", "2c", "1/3", "2/3", 0.25], ["C", "2d", "2/3", "1/3", 0.25], ["O", "6h", 0.373, 0.128, 0.25], ["F", "4f", "1/3", "2/3", 0.042]], "relaxed_in": "r²SCAN+U (U = 1.7 eV on Mn)", "starting_structure": "a measured one from the Crystallography Open Database"}, "ground_state": {"method": "r²SCAN+U", "program": "dft", "energy_above_hull_meV_per_atom": 7}, "notes_on_the_results": {"notes": ["By their coarse meshes of k-points, the list's energies can be several meV off.", "Spins are opposed in 2/3 of the Mn–Mn pairs at 4.92 Å and in 1/3 at 5.69 Å. The spins form (100) layers 1.4 to 2.8 Å apart, two up and two down.", "This is the lowest state found from six collinear starts. The list's distances and energies, per Mn, are from rougher runs with fewer k-points, on the structure relaxed from parallel spins. With the full k-points, and relaxed only where that promised a gain, this state lies 7.8 meV per Mn below parallel spins. Relaxing this order promised next to no gain, so its structure is the one to which the parallel start relaxed. The list leaves out further states, from 0.0 up."]}}